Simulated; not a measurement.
{"formula": "Li2AgPaSe4", "space_group": "P2/m", "property": "orbital make-up of the electronic states", "method": {"name": "r²SCAN, with Löwdin's projections of the states", "program": "our DFT code", "known_error": "In our tests on 61 crystals, our DFT code and VASP agreed within 0.05 eV on a centre and 1 point on a share nine times in ten, but another choice of orbitals often changes a share by 10 to 60% of itself, and typically moves a centre by 0.1 eV, or by 0.3 for an early metal's d and 0.7 for a metal's p."}, "notes": ["Our DFT code projects the states on free atoms' orbitals, made orthogonal by Löwdin's method, and our own script averages over energy, so counts and shares are approximate.", "A shell's centre is the mean energy of the middle 80% of its filled states, over all its element's atoms, and its marks are the means around their 10% and 90% points. Its count includes its share of the bonds, so a formally empty shell has one too.", "Energies are from the valence-band top, and states are counted down to −12 eV, or −17 for Pa 6d and Se 4p. A shell may have gaps between its marks, so its centre is a mean and needn't be a level. Weight in a distant band can pull a mark far out, and the centre too.", "In reality the 5f states of Pa are much changed by spin–orbit coupling and by correlation, which are left out, so their figures are only a rough guide.", "The shares of the highest filled and the lowest empty state are means over any states that are degenerate with them. Those within 0.3 eV can differ, since a flatter band nearby can outweigh that state.", "The rest of the states lies in shells that aren't named, such as most elements' outer s, or in no orbital, as between the atoms. Most metals' empty p shells aren't projected on, so their neighbours' counts and shares take in part of that weight.", "The d shell of Pa is wide enough to take in part of the neighbours' states, so its weight in the filled states can be too high.", "These states are calculated without spin–orbit coupling, which would split Se 4p, and could mix or swap the make-up of the band edges.", "The remaining notes are on the crystal's structure and ground state.", "Few compounds of Pa have been made, so a missing competing phase is likelier than usual.", "The ground state's two gaps alone don't show whether spin–orbit coupling has inverted the bands.", "r²SCAN puts Cu's and Ag's filled d levels too high, so such a compound's gap is typically 0.6 to 1.1 eV too narrow, and can close.", "With spin–orbit coupling a gap in r²SCAN is usually too narrow, unless the bands are inverted, so it needn't be nearer the real one than the gap without."], "structure": {"cell": {"a": 6.654, "b": 4.139, "c": 6.836, "beta": 107.91}, "sites": [["Li", "1a", 0, 0, 0], ["Li", "1e", 0.5, 0.5, 0], ["Ag", "1f", 0, 0.5, 0.5], ["Pa", "1g", 0.5, 0, 0.5], ["Se", "2m", 0.2586, 0, 0.7534], ["Se", "2n", 0.2606, 0.5, 0.2493]], "relaxed_in": "r²SCAN", "starting_structure": "a calculated one from the Alexandria database"}, "values": {"filled_shells": {"Ag 4d": {"electrons_per_atom": 9.8, "centre_eV": -3.62, "lower_mark_eV": -4.5, "upper_mark_eV": -1.9}, "Pa 6d": {"electrons_per_atom": 2.7, "centre_eV": null, "lower_mark_eV": null, "upper_mark_eV": -2.1}, "Pa 5f": {"electrons_per_atom": 1.7, "centre_eV": -1.9, "lower_mark_eV": -3.3, "upper_mark_eV": -0.8}, "Se 4p": {"electrons_per_atom": 4.6, "centre_eV": -2.85, "lower_mark_eV": -4.5, "upper_mark_eV": -1.0}}, "shares_within_0.3_eV_of_the_valence_band_top_percent": {"Se 4p": 73, "Ag 4d": 18, "Pa 5f": 6, "Pa 6d": 2, "the rest": 2}, "shares_within_0.3_eV_of_the_conduction_band_bottom_percent": {"Pa 5f": 93, "Pa 6d": 3, "Se 4p": 2, "the rest": 1}, "shares_of_the_highest_filled_state_percent": {"Se 4p": 79, "Ag 4d": 19, "Pa 6d": 1, "the rest": 1}, "shares_of_the_lowest_empty_state_percent": {"Pa 5f": 97, "the rest": 3}}, "ground_state": {"method": "r²SCAN", "program": "our DFT code", "energy_above_hull_meV_per_atom": 35, "magnetic_order": "none"}, "notes_on_the_results": {"notes": ["Part of Pa 6d lies far down, among the s bands, which pull its lower mark down to −13.0 eV, and can pull its centre too, which comes out at −4.86 eV, so neither is given as a value."]}, "run_times": {"this_property": ["Our DFT code, r²SCAN single point with density of states (8 atoms, 175 k-points, 1,134-point k-mesh for the density of states): 43 s on 16 vCPUs (Intel Xeon)."]}}